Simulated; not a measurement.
{"material": "amorphous Ta₄₇Si₂₅La₁₉Hf₉ oxide", "family": "amorphous high-κ oxides", "design": {"base": "Ta", "second": "Si", "second_percent": 25, "third": "La", "third_percent": 19, "fourth": "Hf", "fourth_percent": 9, "nitrogen": 0}, "nominal_atomic_percent": {"Hf": 2.87, "La": 6.05, "O": 68.15, "Si": 7.96, "Ta": 14.97}, "method": "The learned potential PET-MAD-S 1.6 cooled 6 melts of about 100 atoms (starting temperature 4300 to 4400 K) at 95 to 97 K/ps, with its pressure corrected to DFT's, to 45% of their starting temperature, and then to 300 K in a few ps. r²SCAN+rVV10 then relaxed each glass's atoms and volume at 0 K. Springs kept the hot anions from pairing. So fast a quench leaves more disorder than a real glass has, and the composition may really crystallise or unmix. VASP then calculated the cells in r²SCAN+rVV10 at one k-point, without spin. A cell counts as relaxed if no force is over 0.15 eV/Å. A learned potential proposes how the ions follow a strain or a field, and directions in which it slides are pinned. That can leave one cell's modulus a fifth too high. The moduli are Voigt's averages, an upper bound. Neighbours are counted within 1.32 times the cation's usual distance to its three nearest anions, and their means are over the cations. The mean bond length averages each kind of bond's median. The formation energy is from the elements' crystals and molecules, whose runs had their own cutoff and k-meshes, with no correction. The electrons' responses are plain r²SCAN's. The spectrum is of independent electrons on a finer mesh, with the empty bands raised by HSE06's shift. Tauc's line is fitted where α is 30,000 to 200,000 per cm, and no gap is given where it ends well below the cells' lowest transitions. The index is at 633 nm, from ε∞ in a finite field, with that spectrum's dispersion.", "check_against_measurements": {"summary": "Against measurements on dense films and bulk glasses of oxides and oxynitrides, this method's mean error, and its root-mean-square error in a change, were: density 1% low and 5% (45 cases); Young's modulus 18% low and 21% (29 cases); index 1% high and 3% (34 cases); dielectric constant κ 3% low and 37% (76 cases); Tauc gap 13% low and 23% (31 cases, and 1 with no value). Over amorphous materials of all sorts, they were 1% high and 2% for 50 bond lengths, and 1% high and 13% for 53 coordination numbers. No formation energy or thermal conductivity was compared.", "properties": {"density": {"bar": "met", "least_change_taken_as_resolved": "12%"}, "Young's modulus": {"bar": "missed, with an error in a change of 21% (23% among films), against a bar of 11% and 64% for predicting no change", "least_change_taken_as_resolved": "26%"}, "refractive index": {"bar": "missed, with an error in a change of 4.1% among films, against a bar of 3.5% and 19% for predicting no change", "least_change_taken_as_resolved": "7%"}, "dielectric constant κ": {"bar": "missed, with an error in a change of 37% (45% among films), against a bar of 15% and 90% for predicting no change", "least_change_taken_as_resolved": "57%"}, "Tauc gap": {"bar": "missed, with an error in a change of 23%, against a bar of 9% and 39% for predicting no change", "least_change_taken_as_resolved": "26%"}, "mean bond length": {"bar": "missed, with an error in a change of 2.7% among films, against a bar of 2% and 22% for predicting no change", "least_change_taken_as_resolved": "4%"}, "mean coordination number": {"bar": "missed, with an error in a change of 13% (15% among films), against a bar of 10% and 69% for predicting no change", "least_change_taken_as_resolved": "17%"}}}, "density_g_per_cm3": {"mean": 6.215, "standard_error": 0.124, "cells": 5}, "youngs_modulus_gpa": {"mean": 74.64, "standard_error": 5.352, "cells": 5}, "refractive_index": {"mean": 1.932, "standard_error": 0.03, "cells": 3}, "static_dielectric_constant": {"mean": 13.766, "standard_error": 1.074, "cells": 3}, "tauc_gap_ev": {"mean": 5.13, "standard_error": 0.016, "cells": 3}, "mean_coordination": {"mean": 5.481, "standard_error": 0.055, "cells": 5}, "mean_bond_length_angstrom": {"mean": 2.042, "standard_error": 0.008, "cells": 5}, "formation_energy_ev_per_atom": {"mean": -3.206, "standard_error": 0.009, "cells": 5}, "reuss_lower_bound_on_youngs_modulus_gpa": 57.155, "neighbours": {"Hf": {"O": {"number": 6.143, "median_distance_angstrom": 2.073}}, "La": {"O": {"number": 7.233, "median_distance_angstrom": 2.509}}, "O": {"Hf": {"number": 0.251, "median_distance_angstrom": 2.073}, "La": {"number": 0.633, "median_distance_angstrom": 2.509}, "Si": {"number": 0.466, "median_distance_angstrom": 1.629}, "Ta": {"number": 1.207, "median_distance_angstrom": 1.951}}, "Si": {"O": {"number": 4.0, "median_distance_angstrom": 1.629}}, "Ta": {"O": {"number": 5.447, "median_distance_angstrom": 1.951}}}, "spectrum": {"note": "Near and below the gap it includes the defect states that so fast a quench leaves.", "photon_energy_ev": [4.1, 4.6, 5.1, 5.6, 6.1, 6.6, 7.1, 7.6, 8.1], "epsilon_2": [0.0, 0.0, 0.036, 0.49, 1.967, 3.124, 3.879, 3.934, 3.701]}, "notes_on_the_results": {"remarks": ["Cell 3 gave no relaxation. The relaxation stalled.", "HSE06's highest filled and lowest empty levels at Γ, which may be a defect's, lie 5.02, 5.02, 4.89 eV apart in the cells. It puts the six levels on each side of the gap 1.09 eV further apart, on average, than r²SCAN does.", "Tauc's line is fitted to the cells' mean r²SCAN spectrum of independent electrons, raised by that much, where α is 30,000 to 200,000 cm⁻¹. α first reaches 10,000 cm⁻¹ at 5.25 eV and 100,000 cm⁻¹ at 5.80 eV.", "The cells' own indices are 1.979, 1.876, 1.938, and those cells' mean density is 6.270 g/cm³."]}, "run_times": ["melt and quench on the learned potential PET-MAD-S 1.6 (with VASP's single points, to correct its pressure), 6 runs (97 to 104 atoms): 6,870 to 7,899 s each on 4 vCPUs (AMD EPYC).", "r²SCAN+rVV10 relaxation in VASP, 6 runs (97 to 104 atoms): 401 to 9,302 s each on 16 vCPUs (AMD EPYC, Intel Xeon).", "r²SCAN response to a field in VASP, 3 runs (97 to 104 atoms): 1,597 to 3,121 s each on 16 vCPUs (AMD EPYC, Intel Xeon).", "r²SCAN+rVV10 force constants in VASP, 3 runs (97 to 104 atoms): 607 to 1,466 s each on 16 vCPUs (AMD EPYC, Intel Xeon).", "r²SCAN+rVV10 elastic constants in VASP, 5 runs (97 to 104 atoms): 824 to 2,221 s each on 16 vCPUs (AMD EPYC, Intel Xeon).", "HSE06 levels in VASP, 3 runs (97 to 104 atoms): 121 to 546 s each on 16 vCPUs (AMD EPYC).", "r²SCAN optical spectrum in VASP, 3 runs (97 to 104 atoms): 526 to 1,109 s each on 16 vCPUs (AMD EPYC)."]}